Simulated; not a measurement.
{"formula": "RbCdRhBr6", "space_group": "P312", "property": "orbital make-up of the electronic states", "method": {"name": "r²SCAN+rVV10, with Löwdin's projections of the states", "program": "our DFT code", "known_error": "In our tests on 61 crystals, our DFT code and VASP agreed within 0.05 eV on a centre and 1 point on a share nine times in ten, but another choice of orbitals often changes a share by 10 to 60% of itself, and typically moves a centre by 0.1 eV, or by 0.3 for an early metal's d and 0.7 for a metal's p."}, "notes": ["Our DFT code projects the states on free atoms' orbitals, made orthogonal by Löwdin's method, and our own script averages over energy, so counts and shares are approximate.", "A shell's centre is the mean energy of the middle 80% of its filled states, over all its element's atoms, and its marks are the means around their 10% and 90% points. Its count includes its share of the bonds, so a formally empty shell has one too.", "In our tests against measurement (in arXiv:1505.05245 and arXiv:2007.11150), r²SCAN put the d states of Zn and Cd 1.6 to 3.2 eV too high.", "Energies are from the valence-band top, and states are counted down to −12 eV, or −17 for Rb 4p, Cd 4d and Br 4p. A shell may have gaps between its marks, so its centre is a mean and needn't be a level. Weight in a distant band can pull a mark far out, and the centre too.", "The shares of the highest filled and the lowest empty state are means over any states that are degenerate with them. Those within 0.3 eV can differ, since a flatter band nearby can outweigh that state.", "The rest of the states lies in shells that aren't named, such as most elements' outer s, or in no orbital, as between the atoms. Most metals' empty p shells aren't projected on, so their neighbours' counts and shares take in part of that weight.", "These states are calculated without spin–orbit coupling, which would split Br 4p and Rb 4p.", "The remaining notes are on the crystal's structure and ground state.", "In our tests on compounds of Rh, Ir, Pd, Pt or Au with oxygen or a halogen, the gap in r²SCAN+rVV10 was typically 30 to 50% narrower than HSE06's, which may itself be too wide."], "structure": {"cell": {"a": 6.809, "c": 7.494}, "sites": [["Rb", "1a", 0, 0, 0], ["Cd", "1d", "1/3", "2/3", 0.5], ["Rh", "1f", "2/3", "1/3", 0.5], ["Br", "6l", 0.3775, 0.0302, 0.6954]], "relaxed_in": "r²SCAN+rVV10", "starting_structure": "a calculated one from the Alexandria database"}, "values": {"filled_shells": {"Rb 4p": {"electrons_per_atom": 6.0, "centre_eV": -9.79, "lower_mark_eV": -9.8, "upper_mark_eV": -9.7}, "Cd 4d": {"electrons_per_atom": 10.0, "centre_eV": -7.35, "lower_mark_eV": -7.5, "upper_mark_eV": -7.2}, "Rh 4d": {"electrons_per_atom": 7.8, "centre_eV": -1.86, "lower_mark_eV": -3.8, "upper_mark_eV": -0.1}, "Br 4p": {"electrons_per_atom": 5.4, "centre_eV": -1.99, "lower_mark_eV": -3.9, "upper_mark_eV": -0.5}}, "shares_within_0.3_eV_of_the_valence_band_top_percent": {"Rh 4d": 51, "Br 4p": 47, "the rest": 1}, "shares_within_0.3_eV_of_the_conduction_band_bottom_percent": {"Rh 4d": 48, "Br 4p": 46, "the rest": 6}, "shares_of_the_highest_filled_state_percent": {"Rh 4d": 50, "Br 4p": 49, "the rest": 1}, "shares_of_the_lowest_empty_state_percent": {"Rh 4d": 49, "Br 4p": 45, "the rest": 6}}, "ground_state": {"method": "r²SCAN+rVV10", "program": "our DFT code", "energy_above_hull_meV_per_atom": 60, "magnetic_order": "none"}, "notes_on_the_results": {"notes": ["The highest energy at which Rb 4p holds most of the states is −9.73 eV, and the next band begins 2.25 eV above that."]}, "run_times": {"this_property": ["Our DFT code, r²SCAN+rVV10 single point with density of states (9 atoms, 100 k-points, 800-point k-mesh for the density of states): 39 s on 16 vCPUs (Intel Xeon)."]}}